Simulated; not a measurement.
{"material": "amorphous Y₀.₉Ca₀.₁O₁.₄₅ on GaN", "family": "amorphous insulators on GaN and silicon carbide", "design": {"channel": "GaN", "host": "Y", "guest": "Ca", "share": 0.1, "nitrogen": 0}, "what": "one periodic stack of amorphous Y₀.₉Ca₀.₁O₁.₄₅ and GaN(0001), with two interfaces", "formula": "Ca4Ga120Y38H18N120O70", "method": "Quenched from the melt with the learned potential PET-MAD, and partly relaxed in r²SCAN with the channel's inner planes held. The barriers use this stack's line-up, HSE06 edges for the channel, and dielectric-dependent PBE0 edges for the vibrating glass. The channel is two mirrored halves, whose backs are capped with hydrogen and face each other across a gap.", "check_against_measurements": {"summary": "Barriers for holes were compared with 18 photoemission values from three groups, mostly of simple oxides on GaN. A change of insulator within one group's values was 0.63 eV off, against 1.03 eV for predicting no change, but among the metal oxides alone it was hardly better than predicting no change. Barriers for electrons failed the same check (1.6 eV off, no better than no change), and oxynitrides, the interface's own dipole and the other properties are unchecked.", "properties": {"barrier for holes": {"bar": "missed, with an error in a change of 0.63 eV, where 0.5 was allowed and predicting no change gives 1.03", "least_change_taken_as_resolved": "0.65 eV"}}, "failed": {"barrier for electrons": "an error in a change of 1.63 eV, against a bar of 0.50 and 1.60 for predicting no change"}}, "known_limit": "Against 12 measured cases on GaN and SiC, ten of this method's conduction edges were within about 0.8 eV, as often high as low. MgO's was about 3 eV too low, and that of an oxide of Al and Ti 1.5 eV too high. So a change in the barrier for electrons between insulators was no better than predicting none.", "caveats": ["By our own rule, a cell is partly crystallised if its cations' strongest Bragg peak is over half a perfect crystal's. Glassy ones have 0.15 to 0.4 of it, and some lie between.", "The hybrid's gaps of these glasses can miss those of real films by about 2 eV either way. Silica's is 9.9 eV against a measured 8.9 (Afanas'ev and Stesmans, 2000), and MgO's barriers on GaN are 2.3 eV for holes and 0.1 for electrons, against a measured 1.2 and 2.8 (Supardan and colleagues, 2019)."], "quench_ps": 13.8, "partly_crystallised": false, "strongest_bragg_peak_of_the_cations": 0.247, "barriers_ev": {"electrons": 0.999, "holes": 1.332}, "r2scan_gap_at_one_k_point_ev": 2.203, "largest_force_left_ev_angstrom": 0.119, "structure_from_learned_potential": {"lattice_angstrom": [[9.567, 5.524, 0.0], [-9.567, 5.524, 0.0], [0.0, 0.0, 45.77]], "sites_fractional": [["Ga", 0.0026, 0.5004, 0.6128], ["Ga", 0.1638, 0.8241, 0.6128], ["Ga", 0.0067, 0.9897, 0.6126], ["Ga", 0.154, 0.3229, 0.6117], ["Ga", 0.3433, 0.6682, 0.6148], ["Ga", 0.3347, 0.171, 0.6137], ["Ga", 0.4949, 0.492, 0.6131], ["Ga", 0.675, 0.8385, 0.6136], ["Ga", 0.4979, 0.003, 0.6123], ["Ga", 0.667, 0.3306, 0.6124], ["Ga", 0.8228, 0.6551, 0.6119], ["Ga", 0.8289, 0.1662, 0.6136], ["N", 0.1738, 0.664, 0.5993], ["N", 0.3273, 0.9981, 0.5997], ["N", 0.1663, 0.1619, 0.5985], ["N", 0.3274, 0.4941, 0.6], ["N", 0.5055, 0.837, 0.5998], ["N", 0.5013, 0.3311, 0.5982], ["N", 0.6598, 0.6646, 0.5991], ["N", 0.8422, 0.0031, 0.6], ["N", 0.6646, 0.1637, 0.5981], ["N", 0.8342, 0.4959, 0.5983], ["N", 0.9958, 0.8205, 0.5984], ["N", 0.9935, 0.3311, 0.5982], ["Ga", 0.1679, 0.6662, 0.5566], ["Ga", 0.3324, 0.0001, 0.5567], ["Ga", 0.1669, 0.1659, 0.5561], ["Ga", 0.3325, 0.4996, 0.5569], ["Ga", 0.5007, 0.8336, 0.5568], ["Ga", 0.5002, 0.333, 0.5561], ["Ga", 0.6655, 0.6665, 0.5564], ["Ga", 0.8348, 0.0009, 0.5568], ["Ga", 0.6667, 0.1664, 0.556], ["Ga", 0.8336, 0.4993, 0.5561], ["Ga", 0.9996, 0.8316, 0.556], ["Ga", 0.9987, 0.333, 0.5561], ["N", 0.0, 0.5, 0.5423], ["N", 0.1667, 0.8333, 0.5423], ["N", 0.0, 0.0, 0.5423], ["N", 0.1667, 0.3333, 0.5423], ["N", 0.3333, 0.6667, 0.5423], ["N", 0.3333, 0.1667, 0.5423], ["N", 0.5, 0.5, 0.5423], ["N", 0.6667, 0.8333, 0.5423], ["N", 0.5, 0.0, 0.5423], ["N", 0.6667, 0.3333, 0.5423], ["N", 0.8333, 0.6667, 0.5423], ["N", 0.8333, 0.1667, 0.5423], ["Ga", 0.0, 0.5, 0.4995], ["Ga", 0.1667, 0.8333, 0.4995], ["Ga", 0.0, 0.0, 0.4995], ["Ga", 0.1667, 0.3333, 0.4995], ["Ga", 0.3333, 0.6667, 0.4995], ["Ga", 0.3333, 0.1667, 0.4995], ["Ga", 0.5, 0.5, 0.4995], ["Ga", 0.6667, 0.8333, 0.4995], ["Ga", 0.5, 0.0, 0.4995], ["Ga", 0.6667, 0.3333, 0.4995], ["Ga", 0.8333, 0.6667, 0.4995], ["Ga", 0.8333, 0.1667, 0.4995], ["N", 0.1667, 0.6667, 0.4855], ["N", 0.3333, 1.0, 0.4855], ["N", 0.1667, 0.1667, 0.4855], ["N", 0.3333, 0.5, 0.4855], ["N", 0.5, 0.8333, 0.4855], ["N", 0.5, 0.3333, 0.4855], ["N", 0.6667, 0.6667, 0.4855], ["N", 0.8333, 1.0, 0.4855], ["N", 0.6667, 0.1667, 0.4855], ["N", 0.8333, 0.5, 0.4855], ["N", 0.0, 0.8333, 0.4855], ["N", 1.0, 0.3333, 0.4855], ["Ga", 0.1667, 0.6667, 0.4428], ["Ga", 0.3333, 1.0, 0.4428], ["Ga", 0.1667, 0.1667, 0.4428], ["Ga", 0.3333, 0.5, 0.4428], ["Ga", 0.5, 0.8333, 0.4428], ["Ga", 0.5, 0.3333, 0.4428], ["Ga", 0.6667, 0.6667, 0.4428], ["Ga", 0.8333, 1.0, 0.4428], ["Ga", 0.6667, 0.1667, 0.4428], ["Ga", 0.8333, 0.5, 0.4428], ["Ga", 0.0, 0.8333, 0.4428], ["Ga", 1.0, 0.3333, 0.4428], ["N", 0.0, 0.5, 0.4288], ["N", 0.1667, 0.8333, 0.4288], ["N", 0.0, 0.0, 0.4288], ["N", 0.1667, 0.3333, 0.4288], ["N", 0.3333, 0.6667, 0.4288], ["N", 0.3333, 0.1667, 0.4288], ["N", 0.5, 0.5, 0.4288], ["N", 0.6667, 0.8333, 0.4288], ["N", 0.5, 0.0, 0.4288], ["N", 0.6667, 0.3333, 0.4288], ["N", 0.8333, 0.6667, 0.4288], ["N", 0.8333, 0.1667, 0.4288], ["Ga", 0.0, 0.5, 0.386], ["Ga", 0.1667, 0.8333, 0.386], ["Ga", 0.0, 0.0, 0.386], ["Ga", 0.1667, 0.3333, 0.386], ["Ga", 0.3333, 0.6667, 0.386], ["Ga", 0.3333, 0.1667, 0.386], ["Ga", 0.5, 0.5, 0.386], ["Ga", 0.6667, 0.8333, 0.386], ["Ga", 0.5, 0.0, 0.386], ["Ga", 0.6667, 0.3333, 0.386], ["Ga", 0.8333, 0.6667, 0.386], ["Ga", 0.8333, 0.1667, 0.386], ["N", 0.1667, 0.6667, 0.372], ["N", 0.3333, 1.0, 0.372], ["N", 0.1667, 0.1667, 0.372], ["N", 0.3333, 0.5, 0.372], ["N", 0.5, 0.8333, 0.372], ["N", 0.5, 0.3333, 0.372], ["N", 0.6667, 0.6667, 0.372], ["N", 0.8333, 1.0, 0.372], ["N", 0.6667, 0.1667, 0.372], ["N", 0.8333, 0.5, 0.372], ["N", 0.0, 0.8333, 0.372], ["N", 1.0, 0.3333, 0.372], ["H", 0.3333, 1.0, 0.3498], ["H", 0.1667, 0.1667, 0.3498], ["H", 0.3333, 0.5, 0.3498], ["H", 0.5, 0.8333, 0.3498], ["H", 0.6667, 0.6667, 0.3498], ["H", 0.6667, 0.1667, 0.3498], ["H", 0.8333, 0.5, 0.3498], ["H", 0.0, 0.8333, 0.3498], ["H", 1.0, 0.3333, 0.3498], ["Ga", 0.0095, 0.5086, 0.9989], ["Ga", 0.176, 0.8449, 0.9976], ["Ga", 0.9983, 0.9964, 0.9999], ["Ga", 0.1709, 0.3332, 0.9995], ["Ga", 0.3338, 0.6719, 0.0014], ["Ga", 0.3372, 0.1721, 0.9982], ["Ga", 0.4988, 0.5108, 0.0007], ["Ga", 0.6694, 0.838, 0.9981], ["Ga", 0.5061, 0.0057, 0.0013], ["Ga", 0.6697, 0.3353, 0.0083], ["Ga", 0.828, 0.6596, 1.0], ["Ga", 0.8431, 0.1767, 0.9983], ["N", 0.1681, 0.6759, 0.0142], ["N", 0.3399, 0.0092, 0.014], ["N", 0.1685, 0.1642, 0.0136], ["N", 0.3303, 0.502, 0.0151], ["N", 0.5055, 0.8383, 0.0142], ["N", 0.5031, 0.3407, 0.0132], ["N", 0.6685, 0.673, 0.0142], ["N", 0.8347, 0.0051, 0.013], ["N", 0.6757, 0.1718, 0.0155], ["N", 0.8392, 0.5005, 0.0148], ["N", 0.9999, 0.8288, 0.0128], ["N", 0.0067, 0.3405, 0.0134], ["Ga", 0.1667, 0.6683, 0.0565], ["Ga", 0.3334, 0.0007, 0.0564], ["Ga", 0.1667, 0.1661, 0.0563], ["Ga", 0.332, 0.5, 0.0571], ["Ga", 0.5012, 0.8335, 0.0567], ["Ga", 0.4979, 0.3338, 0.0573], ["Ga", 0.6671, 0.6683, 0.0566], ["Ga", 0.8332, 0.0004, 0.056], ["Ga", 0.6682, 0.1654, 0.058], ["Ga", 0.8366, 0.5022, 0.0577], ["Ga", 0.0008, 0.8328, 0.0559], ["Ga", 0.001, 0.3343, 0.0561], ["N", 0.0, 0.5, 0.0707], ["N", 0.1667, 0.8333, 0.0707], ["N", 0.0, 0.0, 0.0707], ["N", 0.1667, 0.3333, 0.0707], ["N", 0.3333, 0.6667, 0.0707], ["N", 0.3333, 0.1667, 0.0707], ["N", 0.5, 0.5, 0.0707], ["N", 0.6667, 0.8333, 0.0707], ["N", 0.5, 0.0, 0.0707], ["N", 0.6667, 0.3333, 0.0707], ["N", 0.8333, 0.6667, 0.0707], ["N", 0.8333, 0.1667, 0.0707], ["Ga", 0.0, 0.5, 0.1135], ["Ga", 0.1667, 0.8333, 0.1135], ["Ga", 0.0, 0.0, 0.1135], ["Ga", 0.1667, 0.3333, 0.1135], ["Ga", 0.3333, 0.6667, 0.1135], ["Ga", 0.3333, 0.1667, 0.1135], ["Ga", 0.5, 0.5, 0.1135], ["Ga", 0.6667, 0.8333, 0.1135], ["Ga", 0.5, 0.0, 0.1135], ["Ga", 0.6667, 0.3333, 0.1135], ["Ga", 0.8333, 0.6667, 0.1135], ["Ga", 0.8333, 0.1667, 0.1135], ["N", 0.1667, 0.6667, 0.1275], ["N", 0.3333, 1.0, 0.1275], ["N", 0.1667, 0.1667, 0.1275], ["N", 0.3333, 0.5, 0.1275], ["N", 0.5, 0.8333, 0.1275], ["N", 0.5, 0.3333, 0.1275], ["N", 0.6667, 0.6667, 0.1275], ["N", 0.8333, 1.0, 0.1275], ["N", 0.6667, 0.1667, 0.1275], ["N", 0.8333, 0.5, 0.1275], ["N", 0.0, 0.8333, 0.1275], ["N", 1.0, 0.3333, 0.1275], ["Ga", 0.1667, 0.6667, 0.1702], ["Ga", 0.3333, 1.0, 0.1702], ["Ga", 0.1667, 0.1667, 0.1702], ["Ga", 0.3333, 0.5, 0.1702], ["Ga", 0.5, 0.8333, 0.1702], ["Ga", 0.5, 0.3333, 0.1702], ["Ga", 0.6667, 0.6667, 0.1702], ["Ga", 0.8333, 1.0, 0.1702], ["Ga", 0.6667, 0.1667, 0.1702], ["Ga", 0.8333, 0.5, 0.1702], ["Ga", 0.0, 0.8333, 0.1702], ["Ga", 1.0, 0.3333, 0.1702], ["N", 0.0, 0.5, 0.1842], ["N", 0.1667, 0.8333, 0.1842], ["N", 0.0, 0.0, 0.1842], ["N", 0.1667, 0.3333, 0.1842], ["N", 0.3333, 0.6667, 0.1842], ["N", 0.3333, 0.1667, 0.1842], ["N", 0.5, 0.5, 0.1842], ["N", 0.6667, 0.8333, 0.1842], ["N", 0.5, 0.0, 0.1842], ["N", 0.6667, 0.3333, 0.1842], ["N", 0.8333, 0.6667, 0.1842], ["N", 0.8333, 0.1667, 0.1842], ["Ga", 0.0, 0.5, 0.227], ["Ga", 0.1667, 0.8333, 0.227], ["Ga", 0.0, 0.0, 0.227], ["Ga", 0.1667, 0.3333, 0.227], ["Ga", 0.3333, 0.6667, 0.227], ["Ga", 0.3333, 0.1667, 0.227], ["Ga", 0.5, 0.5, 0.227], ["Ga", 0.6667, 0.8333, 0.227], ["Ga", 0.5, 0.0, 0.227], ["Ga", 0.6667, 0.3333, 0.227], ["Ga", 0.8333, 0.6667, 0.227], ["Ga", 0.8333, 0.1667, 0.227], ["N", 0.1667, 0.6667, 0.241], ["N", 0.3333, 1.0, 0.241], ["N", 0.1667, 0.1667, 0.241], ["N", 0.3333, 0.5, 0.241], ["N", 0.5, 0.8333, 0.241], ["N", 0.5, 0.3333, 0.241], ["N", 0.6667, 0.6667, 0.241], ["N", 0.8333, 1.0, 0.241], ["N", 0.6667, 0.1667, 0.241], ["N", 0.8333, 0.5, 0.241], ["N", 0.0, 0.8333, 0.241], ["N", 1.0, 0.3333, 0.241], ["H", 0.3333, 1.0, 0.2632], ["H", 0.1667, 0.1667, 0.2632], ["H", 0.3333, 0.5, 0.2632], ["H", 0.5, 0.8333, 0.2632], ["H", 0.6667, 0.6667, 0.2632], ["H", 0.6667, 0.1667, 0.2632], ["H", 0.8333, 0.5, 0.2632], ["H", 0.0, 0.8333, 0.2632], ["H", 1.0, 0.3333, 0.2632], ["O", 0.025, 0.0255, 0.7663], ["O", 0.2732, 0.349, 0.831], ["Y", 0.3862, 0.5734, 0.7389], ["Y", 0.9347, 0.0756, 0.672], ["O", 0.7288, 0.0773, 0.8868], ["Y", 0.4384, 0.879, 0.8662], ["O", 0.6701, 0.8416, 0.9561], ["Y", 0.7531, 0.0878, 0.8037], ["O", 0.6368, 0.3932, 0.777], ["O", 0.9658, 0.7257, 0.8367], ["Y", 0.308, 0.9963, 0.6755], ["Y", 0.68, 0.5476, 0.7411], ["O", 0.7184, 0.8851, 0.786], ["O", 0.1028, 0.2743, 0.6504], ["O", 0.1495, 0.1678, 0.7073], ["O", 0.3287, 0.6953, 0.9627], ["O", 0.4854, 0.0146, 0.6526], ["O", 0.0134, 0.5072, 0.6533], ["O", 0.786, 0.6256, 0.6512], ["Y", 0.5248, 0.7354, 0.8069], ["O", 0.4064, 0.137, 0.7128], ["O", 0.4084, 0.3952, 0.8899], ["O", 0.8575, 0.2005, 0.9579], ["O", 0.9131, 0.3873, 0.8972], ["O", 0.6015, 0.2769, 0.9183], ["Y", 0.4338, 0.9015, 0.7482], ["O", 0.9467, 0.2463, 0.7805], ["Y", 0.2444, 0.0977, 0.7457], ["Y", 0.6917, 0.2592, 0.873], ["Y", 0.1122, 0.1723, 0.8039], ["O", 0.1329, 0.0508, 0.8427], ["O", 0.471, 0.527, 0.962], ["O", 0.6718, 0.3247, 0.6522], ["Y", 0.8365, 0.779, 0.933], ["O", 0.3825, 0.69, 0.6554], ["O", 0.216, 0.4752, 0.7067], ["O", 0.9423, 0.5135, 0.7801], ["Y", 0.5349, 0.3238, 0.6843], ["Y", 0.7761, 0.492, 0.815], ["O", 0.977, 0.6977, 0.9106], ["O", 0.8592, 0.7215, 0.7686], ["Y", 0.0437, 0.7115, 0.7557], ["Y", 0.881, 0.8387, 0.809], ["O", 0.9022, 0.048, 0.8278], ["Y", 0.3398, 0.2094, 0.8609], ["Ca", 0.8279, 0.4751, 0.9307], ["O", 0.5595, 0.7998, 0.7225], ["O", 0.5327, 0.9315, 0.8216], ["Y", 0.4614, 0.6773, 0.9318], ["Y", 0.6049, 0.5587, 0.8652], ["Y", 0.0849, 0.8846, 0.8743], ["Y", 0.0505, 0.3697, 0.9316], ["Y", 0.0432, 0.2486, 0.7368], ["Y", 0.1375, 0.1247, 0.9331], ["Y", 0.5068, 0.4044, 0.9316], ["Y", 0.8463, 0.3503, 0.6787], ["Y", 0.1908, 0.6399, 0.6826], ["O", 0.1072, 0.4948, 0.842], ["Y", 0.5474, 0.8915, 0.6777], ["O", 0.7148, 0.3954, 0.7148], ["Y", 0.9543, 0.754, 0.677], ["O", 0.8096, 0.1613, 0.6544], ["O", 0.2412, 0.9047, 0.7584], ["O", 0.1624, 0.3028, 0.9601], ["Y", 0.7799, 0.315, 0.7544], ["O", 0.2181, 0.8907, 0.958], ["O", 0.4733, 0.4628, 0.6527], ["O", 0.0173, 0.9544, 0.6529], ["O", 0.4551, 0.6679, 0.8559], ["O", 0.3542, 0.8482, 0.7029], ["O", 0.1018, 0.2542, 0.8977], ["Ca", 0.5019, 0.1387, 0.8086], ["O", 0.5322, 0.3595, 0.8353], ["O", 0.2139, 0.7809, 0.8789], ["O", 0.323, 0.1735, 0.7895], ["O", 0.9243, 0.337, 0.7209], ["O", 0.0414, 0.6737, 0.7103], ["O", 0.4649, 0.0944, 0.862], ["O", 0.9431, 0.9449, 0.8989], ["O", 0.9794, 0.9659, 0.9603], ["O", 0.8556, 0.059, 0.7152], ["O", 0.2497, 0.0677, 0.9012], ["O", 0.0201, 0.5262, 0.9582], ["Y", 0.4069, 0.0582, 0.9306], ["O", 0.6127, 0.0978, 0.7672], ["Y", 0.1842, 0.7163, 0.9305], ["Y", 0.2556, 0.4695, 0.8682], ["O", 0.34, 0.186, 0.6544], ["O", 0.6365, 0.6328, 0.9107], ["O", 0.2388, 0.3653, 0.7676], ["O", 0.6816, 0.6602, 0.8234], ["O", 0.3545, 0.1993, 0.9572], ["Y", 0.7891, 0.8813, 0.7415], ["Ca", 0.6209, 0.6542, 0.6755], ["Ca", 0.1188, 0.4756, 0.7945], ["O", 0.5467, 0.0543, 0.9632], ["O", 0.7748, 0.598, 0.9621], ["O", 0.7371, 0.2682, 0.8246], ["O", 0.7051, 0.8646, 0.6542], ["O", 0.3439, 0.6944, 0.7735], ["O", 0.2388, 0.5589, 0.9109], ["Y", 0.6866, 0.0291, 0.9346], ["O", 0.769, 0.4888, 0.8656], ["Y", 0.2748, 0.3494, 0.6785], ["O", 0.4911, 0.4744, 0.7114], ["Y", 0.4397, 0.3959, 0.7956], ["Y", 0.9272, 0.0971, 0.8733], ["Y", 0.0037, 0.5768, 0.8681], ["O", 0.5396, 0.59, 0.7701], ["O", 0.797, 0.7352, 0.7099], ["O", 0.4618, 0.8822, 0.9147], ["O", 0.1574, 0.8008, 0.6537]]}, "structure_after_r2scan": {"lattice_angstrom": [[9.567, 5.524, 0.0], [-9.567, 5.524, 0.0], [0.0, 0.0, 45.77]], "sites_fractional": [["Ga", 0.0018, 0.4995, 0.6128], ["Ga", 0.1628, 0.8236, 0.613], ["Ga", 0.0048, 0.9895, 0.6126], ["Ga", 0.1541, 0.3227, 0.6117], ["Ga", 0.3416, 0.667, 0.6148], ["Ga", 0.3338, 0.1694, 0.6137], ["Ga", 0.4938, 0.491, 0.6132], ["Ga", 0.6734, 0.8375, 0.6136], ["Ga", 0.498, 0.0019, 0.6126], ["Ga", 0.6662, 0.3302, 0.6126], ["Ga", 0.8228, 0.6552, 0.6121], ["Ga", 0.8289, 0.1667, 0.6135], ["N", 0.1728, 0.6637, 0.5994], ["N", 0.3273, 0.9971, 0.5999], ["N", 0.1656, 0.1611, 0.5986], ["N", 0.327, 0.4936, 0.6], ["N", 0.5042, 0.8358, 0.5998], ["N", 0.5005, 0.3305, 0.5984], ["N", 0.6593, 0.6636, 0.5993], ["N", 0.8408, 0.0028, 0.5999], ["N", 0.664, 0.1635, 0.5982], ["N", 0.8335, 0.4957, 0.5985], ["N", 0.9953, 0.8207, 0.5985], ["N", 0.9937, 0.3309, 0.5981], ["Ga", 0.1679, 0.6663, 0.5567], ["Ga", 0.3324, 0.0, 0.5568], ["Ga", 0.1669, 0.1658, 0.5563], ["Ga", 0.3325, 0.4996, 0.557], ["Ga", 0.5006, 0.8337, 0.5569], ["Ga", 0.5001, 0.3329, 0.5562], ["Ga", 0.6654, 0.6664, 0.5566], ["Ga", 0.8346, 0.0009, 0.5569], ["Ga", 0.6666, 0.1665, 0.5561], ["Ga", 0.8335, 0.4993, 0.5562], ["Ga", 0.9995, 0.8316, 0.5562], ["Ga", 0.9988, 0.3331, 0.5561], ["N", 0.0, 0.5, 0.5423], ["N", 0.1667, 0.8333, 0.5423], ["N", 0.0, 0.0, 0.5423], ["N", 0.1667, 0.3333, 0.5423], ["N", 0.3333, 0.6667, 0.5423], ["N", 0.3333, 0.1667, 0.5423], ["N", 0.5, 0.5, 0.5423], ["N", 0.6667, 0.8333, 0.5423], ["N", 0.5, 0.0, 0.5423], ["N", 0.6667, 0.3333, 0.5423], ["N", 0.8333, 0.6667, 0.5423], ["N", 0.8333, 0.1667, 0.5423], ["Ga", 0.0, 0.5, 0.4995], ["Ga", 0.1667, 0.8333, 0.4995], ["Ga", 0.0, 0.0, 0.4995], ["Ga", 0.1667, 0.3333, 0.4995], ["Ga", 0.3333, 0.6667, 0.4995], ["Ga", 0.3333, 0.1667, 0.4995], ["Ga", 0.5, 0.5, 0.4995], ["Ga", 0.6667, 0.8333, 0.4995], ["Ga", 0.5, 0.0, 0.4995], ["Ga", 0.6667, 0.3333, 0.4995], ["Ga", 0.8333, 0.6667, 0.4995], ["Ga", 0.8333, 0.1667, 0.4995], ["N", 0.1667, 0.6667, 0.4855], ["N", 0.3333, 1.0, 0.4855], ["N", 0.1667, 0.1667, 0.4855], ["N", 0.3333, 0.5, 0.4855], ["N", 0.5, 0.8333, 0.4855], ["N", 0.5, 0.3333, 0.4855], ["N", 0.6667, 0.6667, 0.4855], ["N", 0.8333, 1.0, 0.4855], ["N", 0.6667, 0.1667, 0.4855], ["N", 0.8333, 0.5, 0.4855], ["N", 0.0, 0.8333, 0.4855], ["N", 1.0, 0.3333, 0.4855], ["Ga", 0.1667, 0.6667, 0.4428], ["Ga", 0.3333, 1.0, 0.4428], ["Ga", 0.1667, 0.1667, 0.4428], ["Ga", 0.3333, 0.5, 0.4428], ["Ga", 0.5, 0.8333, 0.4428], ["Ga", 0.5, 0.3333, 0.4428], ["Ga", 0.6667, 0.6667, 0.4428], ["Ga", 0.8333, 1.0, 0.4428], ["Ga", 0.6667, 0.1667, 0.4428], ["Ga", 0.8333, 0.5, 0.4428], ["Ga", 0.0, 0.8333, 0.4428], ["Ga", 1.0, 0.3333, 0.4428], ["N", 0.0, 0.5, 0.4288], ["N", 0.1667, 0.8333, 0.4288], ["N", 0.0, 0.0, 0.4288], ["N", 0.1667, 0.3333, 0.4288], ["N", 0.3333, 0.6667, 0.4288], ["N", 0.3333, 0.1667, 0.4288], ["N", 0.5, 0.5, 0.4288], ["N", 0.6667, 0.8333, 0.4288], ["N", 0.5, 0.0, 0.4288], ["N", 0.6667, 0.3333, 0.4288], ["N", 0.8333, 0.6667, 0.4288], ["N", 0.8333, 0.1667, 0.4288], ["Ga", 0.0, 0.5, 0.386], ["Ga", 0.1667, 0.8333, 0.386], ["Ga", 0.0, 0.0, 0.386], ["Ga", 0.1667, 0.3333, 0.386], ["Ga", 0.3333, 0.6667, 0.386], ["Ga", 0.3333, 0.1667, 0.386], ["Ga", 0.5, 0.5, 0.386], ["Ga", 0.6667, 0.8333, 0.386], ["Ga", 0.5, 0.0, 0.386], ["Ga", 0.6667, 0.3333, 0.386], ["Ga", 0.8333, 0.6667, 0.386], ["Ga", 0.8333, 0.1667, 0.386], ["N", 0.1667, 0.6667, 0.372], ["N", 0.3333, 1.0, 0.372], ["N", 0.1667, 0.1667, 0.372], ["N", 0.3333, 0.5, 0.372], ["N", 0.5, 0.8333, 0.372], ["N", 0.5, 0.3333, 0.372], ["N", 0.6667, 0.6667, 0.372], ["N", 0.8333, 1.0, 0.372], ["N", 0.6667, 0.1667, 0.372], ["N", 0.8333, 0.5, 0.372], ["N", 0.0, 0.8333, 0.372], ["N", 1.0, 0.3333, 0.372], ["H", 0.3333, 1.0, 0.3498], ["H", 0.1667, 0.1667, 0.3498], ["H", 0.3333, 0.5, 0.3498], ["H", 0.5, 0.8333, 0.3498], ["H", 0.6667, 0.6667, 0.3498], ["H", 0.6667, 0.1667, 0.3498], ["H", 0.8333, 0.5, 0.3498], ["H", 0.0, 0.8333, 0.3498], ["H", 1.0, 0.3333, 0.3498], ["Ga", 0.0066, 0.508, 0.9988], ["Ga", 0.1737, 0.8437, 0.9978], ["Ga", 0.9952, 0.995, 0.9998], ["Ga", 0.1698, 0.3328, 0.9991], ["Ga", 0.3309, 0.6701, 0.0012], ["Ga", 0.3338, 0.1703, 0.9984], ["Ga", 0.4982, 0.5108, 0.0007], ["Ga", 0.6667, 0.8368, 0.998], ["Ga", 0.5036, 0.0054, 0.0012], ["Ga", 0.668, 0.3344, 0.0078], ["Ga", 0.8281, 0.6604, 0.0002], ["Ga", 0.8413, 0.1751, 0.9983], ["N", 0.1661, 0.675, 0.0142], ["N", 0.3377, 0.0083, 0.014], ["N", 0.1657, 0.1633, 0.0135], ["N", 0.329, 0.5013, 0.0151], ["N", 0.5028, 0.8373, 0.0139], ["N", 0.5011, 0.3397, 0.0129], ["N", 0.6678, 0.673, 0.0142], ["N", 0.8323, 0.0037, 0.013], ["N", 0.674, 0.171, 0.0152], ["N", 0.8372, 0.4999, 0.0148], ["N", 0.9992, 0.8294, 0.013], ["N", 0.0053, 0.34, 0.0131], ["Ga", 0.1664, 0.6682, 0.0564], ["Ga", 0.3332, 0.0006, 0.0564], ["Ga", 0.1662, 0.1661, 0.0562], ["Ga", 0.3317, 0.4999, 0.0569], ["Ga", 0.5009, 0.8335, 0.0564], ["Ga", 0.4978, 0.3338, 0.0571], ["Ga", 0.667, 0.6684, 0.0566], ["Ga", 0.8327, 0.0002, 0.0559], ["Ga", 0.6681, 0.1654, 0.0577], ["Ga", 0.8362, 0.5019, 0.0576], ["Ga", 0.0008, 0.8329, 0.0559], ["Ga", 0.0009, 0.3344, 0.0559], ["N", 0.0, 0.5, 0.0707], ["N", 0.1667, 0.8333, 0.0707], ["N", 0.0, 0.0, 0.0707], ["N", 0.1667, 0.3333, 0.0707], ["N", 0.3333, 0.6667, 0.0707], ["N", 0.3333, 0.1667, 0.0707], ["N", 0.5, 0.5, 0.0707], ["N", 0.6667, 0.8333, 0.0707], ["N", 0.5, 0.0, 0.0707], ["N", 0.6667, 0.3333, 0.0707], ["N", 0.8333, 0.6667, 0.0707], ["N", 0.8333, 0.1667, 0.0707], ["Ga", 0.0, 0.5, 0.1135], ["Ga", 0.1667, 0.8333, 0.1135], ["Ga", 0.0, 0.0, 0.1135], ["Ga", 0.1667, 0.3333, 0.1135], ["Ga", 0.3333, 0.6667, 0.1135], ["Ga", 0.3333, 0.1667, 0.1135], ["Ga", 0.5, 0.5, 0.1135], ["Ga", 0.6667, 0.8333, 0.1135], ["Ga", 0.5, 0.0, 0.1135], ["Ga", 0.6667, 0.3333, 0.1135], ["Ga", 0.8333, 0.6667, 0.1135], ["Ga", 0.8333, 0.1667, 0.1135], ["N", 0.1667, 0.6667, 0.1275], ["N", 0.3333, 1.0, 0.1275], ["N", 0.1667, 0.1667, 0.1275], ["N", 0.3333, 0.5, 0.1275], ["N", 0.5, 0.8333, 0.1275], ["N", 0.5, 0.3333, 0.1275], ["N", 0.6667, 0.6667, 0.1275], ["N", 0.8333, 1.0, 0.1275], ["N", 0.6667, 0.1667, 0.1275], ["N", 0.8333, 0.5, 0.1275], ["N", 0.0, 0.8333, 0.1275], ["N", 1.0, 0.3333, 0.1275], ["Ga", 0.1667, 0.6667, 0.1702], ["Ga", 0.3333, 1.0, 0.1702], ["Ga", 0.1667, 0.1667, 0.1702], ["Ga", 0.3333, 0.5, 0.1702], ["Ga", 0.5, 0.8333, 0.1702], ["Ga", 0.5, 0.3333, 0.1702], ["Ga", 0.6667, 0.6667, 0.1702], ["Ga", 0.8333, 1.0, 0.1702], ["Ga", 0.6667, 0.1667, 0.1702], ["Ga", 0.8333, 0.5, 0.1702], ["Ga", 0.0, 0.8333, 0.1702], ["Ga", 1.0, 0.3333, 0.1702], ["N", 0.0, 0.5, 0.1842], ["N", 0.1667, 0.8333, 0.1842], ["N", 0.0, 0.0, 0.1842], ["N", 0.1667, 0.3333, 0.1842], ["N", 0.3333, 0.6667, 0.1842], ["N", 0.3333, 0.1667, 0.1842], ["N", 0.5, 0.5, 0.1842], ["N", 0.6667, 0.8333, 0.1842], ["N", 0.5, 0.0, 0.1842], ["N", 0.6667, 0.3333, 0.1842], ["N", 0.8333, 0.6667, 0.1842], ["N", 0.8333, 0.1667, 0.1842], ["Ga", 0.0, 0.5, 0.227], ["Ga", 0.1667, 0.8333, 0.227], ["Ga", 0.0, 0.0, 0.227], ["Ga", 0.1667, 0.3333, 0.227], ["Ga", 0.3333, 0.6667, 0.227], ["Ga", 0.3333, 0.1667, 0.227], ["Ga", 0.5, 0.5, 0.227], ["Ga", 0.6667, 0.8333, 0.227], ["Ga", 0.5, 0.0, 0.227], ["Ga", 0.6667, 0.3333, 0.227], ["Ga", 0.8333, 0.6667, 0.227], ["Ga", 0.8333, 0.1667, 0.227], ["N", 0.1667, 0.6667, 0.241], ["N", 0.3333, 1.0, 0.241], ["N", 0.1667, 0.1667, 0.241], ["N", 0.3333, 0.5, 0.241], ["N", 0.5, 0.8333, 0.241], ["N", 0.5, 0.3333, 0.241], ["N", 0.6667, 0.6667, 0.241], ["N", 0.8333, 1.0, 0.241], ["N", 0.6667, 0.1667, 0.241], ["N", 0.8333, 0.5, 0.241], ["N", 0.0, 0.8333, 0.241], ["N", 1.0, 0.3333, 0.241], ["H", 0.3333, 1.0, 0.2632], ["H", 0.1667, 0.1667, 0.2632], ["H", 0.3333, 0.5, 0.2632], ["H", 0.5, 0.8333, 0.2632], ["H", 0.6667, 0.6667, 0.2632], ["H", 0.6667, 0.1667, 0.2632], ["H", 0.8333, 0.5, 0.2632], ["H", 0.0, 0.8333, 0.2632], ["H", 1.0, 0.3333, 0.2632], ["O", 0.0201, 0.0251, 0.7655], ["O", 0.263, 0.3387, 0.8317], ["Y", 0.3801, 0.568, 0.7401], ["Y", 0.935, 0.0793, 0.6725], ["O", 0.7122, 0.0697, 0.8869], ["Y", 0.4299, 0.8733, 0.8665], ["O", 0.6621, 0.8375, 0.956], ["Y", 0.7451, 0.0819, 0.8044], ["O", 0.6276, 0.3854, 0.7778], ["O", 0.958, 0.7152, 0.8367], ["Y", 0.308, 0.9946, 0.6758], ["Y", 0.6743, 0.5431, 0.7422], ["O", 0.7132, 0.8793, 0.787], ["O", 0.1057, 0.2768, 0.6505], ["O", 0.146, 0.168, 0.7073], ["O", 0.3195, 0.6865, 0.9625], ["O", 0.4838, 0.0087, 0.6529], ["O", 0.0119, 0.5052, 0.6533], ["O", 0.7874, 0.627, 0.6515], ["Y", 0.5185, 0.729, 0.8076], ["O", 0.4031, 0.1366, 0.713], ["O", 0.3948, 0.3861, 0.8899], ["O", 0.8516, 0.1914, 0.9577], ["O", 0.9008, 0.379, 0.8977], ["O", 0.5885, 0.2726, 0.9178], ["Y", 0.4266, 0.8949, 0.7488], ["O", 0.9376, 0.2399, 0.7809], ["Y", 0.2402, 0.0958, 0.7457], ["Y", 0.6793, 0.254, 0.873], ["Y", 0.1034, 0.1651, 0.804], ["O", 0.1252, 0.0362, 0.8411], ["O", 0.4681, 0.5251, 0.9622], ["O", 0.6692, 0.3237, 0.6524], ["Y", 0.8269, 0.7759, 0.933], ["O", 0.3763, 0.6862, 0.6555], ["O", 0.2127, 0.4748, 0.7073], ["O", 0.934, 0.5069, 0.78], ["Y", 0.5318, 0.3224, 0.6845], ["Y", 0.7701, 0.4893, 0.8152], ["O", 0.9679, 0.6944, 0.9101], ["O", 0.8535, 0.7152, 0.7704], ["Y", 0.0377, 0.7073, 0.7561], ["Y", 0.8754, 0.8338, 0.8104], ["O", 0.8958, 0.0445, 0.8287], ["Y", 0.3273, 0.199, 0.8607], ["Ca", 0.8169, 0.4754, 0.9297], ["O", 0.5525, 0.793, 0.7236], ["O", 0.5262, 0.925, 0.8221], ["Y", 0.4522, 0.6712, 0.9315], ["Y", 0.595, 0.5495, 0.8658], ["Y", 0.0733, 0.877, 0.8746], ["Y", 0.0401, 0.365, 0.932], ["Y", 0.0366, 0.2426, 0.7374], ["Y", 0.1278, 0.1208, 0.9328], ["Y", 0.4895, 0.394, 0.9317], ["Y", 0.8435, 0.3516, 0.679], ["Y", 0.1863, 0.6378, 0.683], ["O", 0.0959, 0.4842, 0.8422], ["Y", 0.5412, 0.8834, 0.6784], ["O", 0.7107, 0.3943, 0.7155], ["Y", 0.9521, 0.7568, 0.6776], ["O", 0.8138, 0.1666, 0.654], ["O", 0.2342, 0.9013, 0.7574], ["O", 0.1599, 0.3027, 0.9596], ["Y", 0.7735, 0.3094, 0.7548], ["O", 0.2116, 0.8849, 0.9581], ["O", 0.4725, 0.4629, 0.653], ["O", 0.0097, 0.9539, 0.6529], ["O", 0.4447, 0.6598, 0.8562], ["O", 0.3496, 0.845, 0.7033], ["O", 0.0897, 0.2483, 0.8978], ["Ca", 0.4951, 0.1342, 0.8087], ["O", 0.5235, 0.3522, 0.8362], ["O", 0.2041, 0.7751, 0.8787], ["O", 0.3157, 0.1676, 0.7897], ["O", 0.9169, 0.3295, 0.7211], ["O", 0.0379, 0.6732, 0.7107], ["O", 0.4537, 0.0865, 0.8619], ["O", 0.9295, 0.9403, 0.8984], ["O", 0.9723, 0.9627, 0.9603], ["O", 0.8492, 0.0525, 0.7154], ["O", 0.2374, 0.0609, 0.9011], ["O", 0.0103, 0.5221, 0.9579], ["Y", 0.3964, 0.0521, 0.9303], ["O", 0.6062, 0.0917, 0.7676], ["Y", 0.1757, 0.7108, 0.9304], ["Y", 0.2456, 0.4613, 0.8686], ["O", 0.3389, 0.1832, 0.6544], ["O", 0.6274, 0.6224, 0.9112], ["O", 0.232, 0.3614, 0.7685], ["O", 0.6756, 0.6564, 0.8247], ["O", 0.3439, 0.1915, 0.9573], ["Y", 0.7827, 0.8775, 0.7422], ["Ca", 0.621, 0.6525, 0.6762], ["Ca", 0.1091, 0.469, 0.7948], ["O", 0.539, 0.0536, 0.9629], ["O", 0.7765, 0.6013, 0.9624], ["O", 0.7292, 0.2625, 0.825], ["O", 0.6985, 0.861, 0.6542], ["O", 0.3373, 0.6903, 0.774], ["O", 0.228, 0.5527, 0.9107], ["Y", 0.6759, 0.024, 0.9346], ["O", 0.7609, 0.4835, 0.8659], ["Y", 0.2743, 0.352, 0.6792], ["O", 0.488, 0.4727, 0.7123], ["Y", 0.431, 0.3884, 0.7965], ["Y", 0.9115, 0.0942, 0.8739], ["Y", 0.9957, 0.5701, 0.8683], ["O", 0.5332, 0.5841, 0.7714], ["O", 0.7938, 0.7318, 0.7111], ["O", 0.4503, 0.8745, 0.9151], ["O", 0.154, 0.8011, 0.6539]]}, "definitions": "The barrier for holes is the channel's valence edge less the insulator's, and that for electrons is the insulator's conduction edge less the channel's. By our own rule, the glass's valence edge passes over one filled level for every 20 anions, which in oxides usually puts it 0.2 to 0.7 eV under the highest, and with nitrogen can put it further. Its conduction edge passes over up to as many empty levels that are spread over fewer than ten atoms.", "run_times": ["r²SCAN and HSE06 on the channel's crystal (4 atoms): 11 s on 16 vCPUs (Intel Xeon).", "melt, quench and vibrations of the glass with PET-MAD, 6 runs (98 atoms): 1,443 to 2,080 s each on 4 vCPUs (AMD EPYC).", "r²SCAN relaxation of the glass in the DFT code, 6 runs (98 atoms): 178 to 761 s each on 16 vCPUs (Intel Xeon).", "levels of the glass in the DFT code, once with HSE06 and twice with dielectric-dependent PBE0, 6 runs (98 atoms): 370 to 592 s each on 16 vCPUs (Intel Xeon).", "melt and quench of the insulator on the channel with PET-MAD, 10 runs (280 atoms): 638 to 1,789 s each on 16 vCPUs (AMD EPYC, Intel Xeon).", "r²SCAN relaxation of the stack in the DFT code, 10 runs (370 atoms): 399 to 943 s each on 16 vCPUs (Intel Xeon)."]}